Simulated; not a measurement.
{"formula": "Li4(OH)3Br", "space_group": "P2_1/m", "property": "phonon spectrum", "method": {"name": "harmonic phonons by finite displacements in r²SCAN", "program": "The DFT code for the forces and phonopy 4.13 for the interpolation, with our own scripts for the force constants and sums", "known_error": "In our tests of r²SCAN on insulators without moments, the highest optical frequency at Γ, without any longitudinal shift, was typically 1.3% from the measured one (91 crystals) and the entropy at 298 K 1.2% (62), with nine in ten within about 6 and 4%, but one soft polar mode was 30% too low."}, "notes": ["The force constants are from frozen waves at 8 distinct wavevectors, on a superlattice that is at least 10 Å across.", "The LO–TO splitting is from Born charges and ε∞ found by perturbation theory with r²SCAN.", "The optical frequencies at Γ are without the shift of the longitudinal modes.", "The sums over the modes are given whether or not the crystal survives to each temperature, and leave out anharmonicity and thermal expansion.", "An instability between the calculated wavevectors could be missed, as could a weak one to a uniform strain.", "The Debye temperature is that of a Debye spectrum with the same mean frequency, and can lie far from the usual one, which rests on the sound waves.", "The dispersion's lines are in the reciprocal axes of the conventional cell, and run from Γ up to the wave that doubles the primitive cell. A point with * is interpolated, which is least sure for the lowest branches, and can make a real mode imaginary. At ζ = 0 the longitudinal modes have their shift for that direction.", "Wavevectors q are in the reciprocal axes of the conventional cell.", "The remaining notes are on the crystal's structure and ground state.", "The gap in r²SCAN is typically 20 to 30% too narrow, by our tests."], "structure": {"cell": {"a": 5.385, "b": 7.536, "c": 6.489, "beta": 93.14}, "sites": [["Li", "2e", 0.0732, 0.25, 0.4226], ["Li", "2e", 0.4007, 0.25, 0.19], ["Li", "4f", 0.3503, 0.5216, 0.6339], ["O", "2e", 0.7543, 0.25, 0.2669], ["O", "4f", 0.2896, 0.0552, 0.3539], ["H", "2e", 0.8351, 0.25, 0.1378], ["H", "4f", 0.1948, 0.5301, 0.272], ["Br", "2e", 0.1704, 0.25, 0.8339]], "relaxed_in": "r²SCAN", "starting_structure": "a measured one from the Crystallography Open Database"}, "values": {"has_imaginary_modes": false, "highest_frequency_cm-1": 3783, "optical_frequencies_at_gamma_cm-1": [64, 73, 80, 93, 97, 129, 148, 148, 158, 178, 197, 202, 217, 257, 274, 289, 304, 305, 310, 311, 330, 350, 352, 361, 374, 377, 386, 403, 406, 415, 419, 438, 446, 456, 470, 476, 481, 483, 510, 527, 530, 544, 551, 577, 591, 594, 622, 672, 677, 685, 689, 692, 717, 727, 742, 789, 801, 3748, 3749, 3773, 3774, 3777, 3778], "highest_longitudinal_frequency_at_gamma_cm-1": 3783, "frequencies_at_zone_boundary_cm-1": {"q = (0, 0, 1/2)": [29, 38, 60, 70, 80, 82, 95, 98, 115, 132, 149, 160, 178, 198, 204, 218, 256, 269, 288, 302, 311, 311, 314, 328, 351, 354, 360, 372, 375, 389, 391, 414, 418, 418, 438, 456, 458, 472, 475, 483, 517, 526, 529, 545, 546, 548, 575, 599, 621, 622, 668, 669, 681, 705, 710, 718, 726, 737, 795, 799, 3748, 3752, 3773, 3774, 3777, 3778], "q = (0, 1/2, 0)": [47, 47, 54, 54, 80, 80, 90, 90, 110, 110, 164, 164, 202, 202, 211, 211, 260, 260, 285, 285, 302, 302, 333, 333, 358, 358, 368, 368, 382, 382, 405, 405, 419, 419, 434, 434, 462, 462, 472, 472, 510, 510, 535, 535, 571, 571, 581, 581, 624, 624, 671, 671, 702, 702, 722, 722, 729, 729, 795, 795, 3748, 3748, 3775, 3775, 3778, 3778], "q = (1/2, 0, 1/2)": [47, 65, 65, 68, 88, 94, 95, 116, 129, 133, 157, 164, 165, 176, 193, 209, 252, 260, 269, 292, 297, 304, 311, 331, 344, 365, 366, 368, 383, 387, 408, 418, 421, 421, 422, 445, 464, 464, 491, 494, 515, 518, 530, 538, 556, 582, 602, 616, 619, 625, 673, 675, 675, 699, 703, 711, 719, 725, 801, 810, 3748, 3750, 3773, 3773, 3779, 3779], "q = (1/2, 0, 0)": [49, 66, 67, 67, 71, 77, 97, 116, 135, 145, 157, 164, 168, 176, 193, 208, 253, 263, 274, 293, 302, 307, 311, 330, 343, 365, 366, 368, 379, 383, 387, 418, 422, 422, 429, 444, 450, 464, 492, 497, 517, 522, 532, 539, 587, 594, 597, 604, 605, 612, 673, 691, 694, 700, 702, 707, 712, 721, 798, 799, 3748, 3749, 3773, 3773, 3778, 3783], "q = (1/2, 1/2, 1/2)": [54, 54, 70, 70, 92, 92, 116, 116, 129, 129, 158, 158, 170, 170, 197, 197, 260, 260, 279, 279, 304, 304, 328, 328, 341, 341, 367, 367, 390, 390, 405, 405, 421, 421, 441, 441, 456, 456, 489, 489, 517, 517, 553, 553, 575, 575, 593, 593, 629, 629, 664, 664, 685, 685, 712, 712, 728, 728, 805, 805, 3749, 3749, 3773, 3773, 3779, 3779], "q = (0, 1/2, 1/2)": [58, 58, 68, 68, 73, 73, 97, 97, 107, 107, 155, 155, 205, 205, 214, 214, 259, 259, 285, 285, 302, 302, 332, 332, 354, 354, 366, 366, 381, 381, 401, 401, 425, 425, 445, 445, 459, 459, 480, 480, 512, 512, 536, 536, 558, 558, 582, 582, 639, 639, 667, 667, 686, 686, 721, 721, 728, 728, 796, 796, 3750, 3750, 3774, 3774, 3778, 3778], "q = (1/2, 1/2, 0)": [58, 58, 64, 64, 74, 74, 126, 126, 133, 133, 159, 159, 170, 170, 198, 198, 262, 262, 281, 281, 304, 304, 328, 328, 340, 340, 366, 366, 386, 386, 405, 405, 422, 422, 435, 435, 451, 451, 492, 492, 516, 516, 554, 554, 578, 578, 599, 599, 621, 621, 670, 670, 690, 690, 708, 708, 727, 727, 801, 801, 3749, 3749, 3773, 3773, 3780, 3780]}, "dispersion_cm-1": {"(ζ, 0, 0)": {"ζ = 0": [0, 0, 0, 64, 73, 80, 97, 103, 129, 148, 149, 158, 177, 197, 202, 217, 257, 274, 289, 304, 305, 311, 311, 330, 350, 352, 361, 374, 377, 386, 403, 406, 415, 420, 438, 456, 464, 470, 476, 483, 510, 521, 530, 544, 551, 577, 580, 591, 597, 622, 672, 677, 685, 692, 709, 717, 727, 757, 798, 801, 3748, 3750, 3773, 3774, 3777, 3783], "ζ = 1/4*": [32, 41, 61, 63, 75, 82, 96, 120, 129, 132, 156, 157, 173, 190, 195, 209, 252, 273, 290, 291, 303, 308, 313, 335, 353, 356, 363, 367, 378, 380, 390, 417, 417, 431, 435, 446, 449, 468, 489, 489, 512, 524, 532, 534, 575, 584, 590, 596, 601, 618, 677, 680, 682, 694, 706, 719, 720, 740, 797, 801, 3748, 3749, 3773, 3774, 3777, 3783], "ζ = 1/2": [49, 66, 67, 67, 71, 77, 97, 116, 135, 145, 157, 164, 168, 176, 193, 208, 253, 263, 274, 293, 302, 307, 311, 330, 343, 365, 366, 368, 379, 383, 387, 418, 422, 422, 429, 444, 450, 464, 492, 497, 517, 522, 532, 539, 587, 594, 597, 604, 605, 612, 673, 691, 694, 700, 702, 707, 712, 721, 798, 799, 3748, 3749, 3773, 3773, 3778, 3783]}, "(0, ζ, 0)": {"ζ = 0": [0, 0, 0, 64, 73, 80, 93, 102, 129, 148, 148, 163, 178, 197, 202, 217, 257, 274, 289, 304, 305, 310, 311, 330, 350, 354, 361, 374, 377, 386, 403, 406, 416, 419, 441, 446, 456, 470, 476, 481, 510, 525, 527, 530, 551, 561, 577, 591, 594, 657, 677, 685, 689, 692, 717, 717, 727, 742, 789, 801, 3748, 3749, 3774, 3777, 3777, 3778], "ζ = 1/4*": [21, 30, 45, 63, 71, 79, 92, 98, 119, 127, 160, 163, 189, 203, 204, 216, 260, 266, 281, 300, 304, 305, 320, 338, 349, 352, 370, 371, 379, 387, 401, 406, 418, 418, 439, 439, 458, 469, 472, 477, 509, 517, 530, 536, 561, 566, 577, 590, 600, 650, 668, 680, 695, 700, 714, 725, 727, 736, 791, 799, 3748, 3749, 3774, 3776, 3778, 3778], "ζ = 1/2": [47, 47, 54, 54, 80, 80, 90, 90, 110, 110, 164, 164, 202, 202, 211, 211, 260, 260, 285, 285, 302, 302, 333, 333, 358, 358, 368, 368, 382, 382, 405, 405, 419, 419, 434, 434, 462, 462, 472, 472, 510, 510, 535, 535, 571, 571, 581, 581, 624, 624, 671, 671, 702, 702, 722, 722, 729, 729, 795, 795, 3748, 3748, 3775, 3775, 3778, 3778]}, "(0, 0, ζ)": {"ζ = 0": [0, 0, 0, 64, 73, 80, 93, 97, 129, 148, 156, 158, 177, 197, 202, 218, 257, 274, 289, 304, 307, 311, 312, 330, 350, 352, 361, 374, 377, 386, 403, 406, 415, 419, 438, 456, 457, 470, 476, 483, 510, 527, 530, 544, 544, 551, 577, 591, 622, 623, 672, 677, 685, 692, 697, 717, 727, 760, 789, 801, 3748, 3752, 3773, 3774, 3777, 3779], "ζ = 1/4*": [22, 24, 52, 67, 70, 85, 90, 91, 127, 146, 148, 160, 177, 198, 203, 218, 257, 272, 288, 302, 309, 311, 313, 329, 350, 353, 361, 373, 376, 386, 397, 413, 415, 419, 438, 456, 457, 471, 476, 483, 513, 526, 529, 545, 545, 549, 576, 594, 622, 624, 668, 675, 683, 693, 701, 724, 726, 750, 791, 801, 3748, 3752, 3773, 3774, 3777, 3779], "ζ = 1/2": [29, 38, 60, 70, 80, 82, 95, 98, 115, 132, 149, 160, 178, 198, 204, 218, 256, 269, 288, 302, 311, 311, 314, 328, 351, 354, 360, 372, 375, 389, 391, 414, 418, 418, 438, 456, 458, 472, 475, 483, 517, 526, 529, 545, 546, 548, 575, 599, 621, 622, 668, 669, 681, 705, 710, 718, 726, 737, 795, 799, 3748, 3752, 3773, 3774, 3777, 3778]}}, "density_of_states": {"bin_width_cm-1": 200, "percent_of_modes": [22, 24, 26, 17, 1, 0, 0, 0, 0, 0, 0, 0, 0, 0, 0, 0, 0, 0, 9]}, "mean_frequency_cm-1": 703, "mean_frequency_by_element_cm-1": {"Li": 417, "O": 371, "H": 1623, "Br": 81}, "debye_temperature_of_the_mean_frequency_K": 1349, "widest_gap_cm-1": 2938, "branch_groups": [{"branches": 16, "range_cm-1": [0, 218], "kinetic_energy_percent": {"O": 40, "Br": 37, "Li": 20}}, {"branches": 42, "range_cm-1": [249, 767], "kinetic_energy_percent": {"Li": 49, "O": 27, "H": 24}}, {"branches": 2, "range_cm-1": [789, 810], "kinetic_energy_percent": {"H": 88}}, {"branches": 2, "range_cm-1": [3748, 3753], "kinetic_energy_percent": {"H": 94}}, {"branches": 4, "range_cm-1": [3773, 3783], "kinetic_energy_percent": {"H": 94}}], "zero_point_energy_meV_per_atom": 130.7, "vibrational_free_energy_meV_per_atom": {"50 K": 130, "100 K": 129, "200 K": 121, "298 K": 107, "600 K": 32, "1000 K": -116}, "vibrational_entropy_J_per_K_mol_atoms": {"50 K": 1.6, "100 K": 4.6, "200 K": 10.9, "298 K": 16.7, "600 K": 29.8, "1000 K": 40.8}, "isochoric_heat_capacity_J_per_K_mol_atoms": {"50 K": 2.8, "100 K": 6.1, "200 K": 12.5, "298 K": 16.4, "600 K": 20.7, "1000 K": 22.2}, "isochoric_specific_heat_at_298_K_J_per_g_K": 1.14, "mean_on_site_force_constant_N_per_m": {"Li": 81, "O": 366, "H": 282, "Br": 40}, "rms_displacement_along_one_axis_at_298_K_Å": {"Li": 0.147, "O": 0.135, "H": 0.2, "Br": 0.15}, "rms_displacement_along_one_axis_at_0_K_Å": {"Li": 0.088, "O": 0.07, "H": 0.151, "Br": 0.055}, "rms_displacement_by_axis_at_298_K_Å": {"Li": {"a": 0.137, "b": 0.148, "c": 0.157}, "O": {"a": 0.125, "b": 0.135, "c": 0.144}, "H": {"a": 0.198, "b": 0.209, "c": 0.195}, "Br": {"a": 0.168, "b": 0.151, "c": 0.132}}}, "ground_state": {"method": "r²SCAN", "program": "dft", "energy_above_hull_meV_per_atom": 0, "magnetic_order": "none"}, "notes_on_the_results": {"notes": ["The zone's boundary is listed only where a wave doubles the cell. The softest mode there has 59% of its kinetic energy on Br, 25% on O and 15% on Li, and moves the atoms mostly along b. Br moves furthest."]}, "run_times": {"this_property": ["r²SCAN single point, 39 runs (22 atoms, 48 k-points): 13 to 22 s each on 4 vCPUs (AMD EPYC), summing to 11 min.", "r²SCAN single point, 125 runs (44 atoms, 24 k-points): 8 to 13 s each on 16 vCPUs (AMD EPYC), summing to 22 min.", "r²SCAN DFPT permittivity and Born charges with their ground state (22 atoms, 36 k-points, further k-points of its own for the field's response): 9 s on 16 vCPUs (AMD EPYC).", "phonopy, phonon spectrum and thermal properties from given force constants (22 atoms): 7 s on 4 vCPUs (AMD EPYC).", "phonopy, phonon density of states from given force constants (22 atoms): 3 s on 4 vCPUs (AMD EPYC).", "phonopy, phonon dispersion from given force constants (22 atoms): 2 s on 4 vCPUs (AMD EPYC).", "Together these used 6.6 vCPU-hours."]}}